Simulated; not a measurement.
{"material": "Hf in Ru", "family": "solutes and basal stacking faults in ruthenium and titanium", "design": {"metal": "Ru", "solute": "Hf"}, "subject": "A solute's effect on the basal stacking fault I₂ of an hcp metal", "method": "The DFT code: r²SCAN with PAW at 420 eV and Gaussian smearing of 0.2 eV, extrapolated to none. Periodic stacks of six basal layers of four atoms, with and without the intrinsic fault I₂, have their atoms relaxed in a fixed cell, on a mesh of 17×17×6 k-points in Ru and 15×15×6 in Ti. A solute's volume comes from the stress in a crystal of 96 atoms, which the learned potential PET-OMat (for Ru) or PET-MAD (for Ti) relaxes first. V, Cr, Mn, Fe and Co are given a starting spin. If that potential finds that a rattle lowers any stack with the solute, all four start from its rattled minima, on a coarser mesh.", "check_against_measurements": {"summary": "No measured slope was found for any hcp metal, so the checks are on others. Five solutes' slopes in Cu and Ag were off by 60% of their size, and the ratio between two pure fcc metals' faults by about 30%. A sixth slope, of Mg in Al (Kritzinger 1967), whose measured change is within its own error, was missed by 36 mJ/m² for each at.%. The one hcp metal with a measured fault, Co, came out with the wrong sign (−75 mJ/m², against 27, Korner 1983), and so isn't offered.", "properties": {"slope of the stacking-fault energy": {"bar": "unchecked", "least_change_taken_as_resolved": "20 mJ/m² per at.%"}}}, "limits": "All is at 0 K. The solute takes the place of a metal atom and lies at random, so it doesn't gather at the fault, and whether it would dissolve or precipitate isn't tested. Each solute has six images of itself two bond lengths away in its layer, with their spins parallel, and the slope is that between 0 and 4.2 at.%. A solute with spin starts from one state in each cell, and no lower one is sought.", "values": [{"property": "volume that one dissolved atom adds", "value": 6.282, "unit": "Å³"}, {"property": "stacking-fault energy of the pure metal", "value": 702.062, "unit": "mJ/m²"}, {"property": "slope of the stacking-fault energy", "value": -28.945, "unit": "mJ/m² per at.%"}], "report": "Ru is hcp here, with a = 2.704 Å, c = 4.262 Å and a bulk modulus of 339 GPa.\nIn the grain, Hf (in place of one Ru, 12 neighbours at 2.71–2.76 Å and the next at 3.77) changes the volume by +6.28 Å³, or +47% of one Ru atom's. The learned potential PET-OMat relaxed that cell, and r²SCAN relaxed it further.\nAt 0 K, the intrinsic stacking fault of pure Ru costs 702.1 mJ/m². With Hf as a quarter of the first, second or third layer from the fault, it costs 401.6, 619.2 or 723.5. Their mean, 581.5, stands for a random solution of 4.2 at.%, at that solution's own volume, so each at.% changes the fault's energy by -28.95 mJ/m².", "cells": [{"cell": "clean grain", "k_mesh": [5, 5, 5], "energy_eV": -565507.420461315, "stress_GPa": [[-0.1759, 0.0, -0.0], [0.0, -0.1759, -0.0], [-0.0, -0.0, -0.1115]], "total_site_moment_bohr_magnetons": 0.0, "start_made_by": "the ideal lattice", "start_angstrom": {"symbols": ["Ru", "Ru", "Ru", "Ru", "Ru", "Ru", "Ru", "Ru", "Ru", "Ru", "Ru", "Ru", "Ru", "Ru", "Ru", "Ru", "Ru", "Ru", "Ru", "Ru", "Ru", "Ru", "Ru", "Ru", "Ru", "Ru", "Ru", "Ru", "Ru", "Ru", "Ru", "Ru", "Ru", "Ru", "Ru", "Ru", "Ru", "Ru", "Ru", "Ru", "Ru", "Ru", "Ru", "Ru", "Ru", "Ru", "Ru", "Ru", "Ru", "Ru", "Ru", "Ru", "Ru", "Ru", "Ru", "Ru", "Ru", "Ru", "Ru", "Ru", "Ru", "Ru", "Ru", "Ru", "Ru", "Ru", "Ru", "Ru", "Ru", "Ru", "Ru", "Ru", "Ru", "Ru", "Ru", "Ru", "Ru", "Ru", "Ru", "Ru", "Ru", "Ru", "Ru", "Ru", "Ru", "Ru", "Ru", "Ru", "Ru", "Ru", "Ru", "Ru", "Ru", "Ru", "Ru", "Ru"], "cell": [[10.8148, 0.0, 0.0], [-5.4074, 9.365892, 0.0], [0.0, 0.0, 12.7848]], "positions": [[0.0, 0.0, 0.0], [0.0, 1.560982, 2.1308], [0.0, 0.0, 4.2616], [0.0, 1.560982, 6.3924], [0.0, 0.0, 8.5232], [0.0, 1.560982, 10.654], [-1.35185, 2.341473, 0.0], [-1.35185, 3.902455, 2.1308], [-1.35185, 2.341473, 4.2616], [-1.35185, 3.902455, 6.3924], [-1.35185, 2.341473, 8.5232], [-1.35185, 3.902455, 10.654], [-2.7037, 4.682946, 0.0], [-2.7037, 6.243928, 2.1308], [-2.7037, 4.682946, 4.2616], [-2.7037, 6.243928, 6.3924], [-2.7037, 4.682946, 8.5232], [-2.7037, 6.243928, 10.654], [-4.05555, 7.024419, 0.0], [-4.05555, 8.585401, 2.1308], [-4.05555, 7.024419, 4.2616], [-4.05555, 8.585401, 6.3924], [-4.05555, 7.024419, 8.5232], [-4.05555, 8.585401, 10.654], [2.7037, 0.0, 0.0], [2.7037, 1.560982, 2.1308], [2.7037, 0.0, 4.2616], [2.7037, 1.560982, 6.3924], [2.7037, 0.0, 8.5232], [2.7037, 1.560982, 10.654], [1.35185, 2.341473, 0.0], [1.35185, 3.902455, 2.1308], [1.35185, 2.341473, 4.2616], [1.35185, 3.902455, 6.3924], [1.35185, 2.341473, 8.5232], [1.35185, 3.902455, 10.654], [0.0, 4.682946, 0.0], [0.0, 6.243928, 2.1308], [0.0, 4.682946, 4.2616], [0.0, 6.243928, 6.3924], [0.0, 4.682946, 8.5232], [0.0, 6.243928, 10.654], [-1.35185, 7.024419, 0.0], [-1.35185, 8.585401, 2.1308], [-1.35185, 7.024419, 4.2616], [-1.35185, 8.585401, 6.3924], [-1.35185, 7.024419, 8.5232], [-1.35185, 8.585401, 10.654], [5.4074, 0.0, 0.0], [5.4074, 1.560982, 2.1308], [5.4074, 0.0, 4.2616], [5.4074, 1.560982, 6.3924], [5.4074, 0.0, 8.5232], [5.4074, 1.560982, 10.654], [4.05555, 2.341473, 0.0], [4.05555, 3.902455, 2.1308], [4.05555, 2.341473, 4.2616], [4.05555, 3.902455, 6.3924], [4.05555, 2.341473, 8.5232], [4.05555, 3.902455, 10.654], [2.7037, 4.682946, 0.0], [2.7037, 6.243928, 2.1308], [2.7037, 4.682946, 4.2616], [2.7037, 6.243928, 6.3924], [2.7037, 4.682946, 8.5232], [2.7037, 6.243928, 10.654], [1.35185, 7.024419, 0.0], [1.35185, 8.585401, 2.1308], [1.35185, 7.024419, 4.2616], [1.35185, 8.585401, 6.3924], [1.35185, 7.024419, 8.5232], [1.35185, 8.585401, 10.654], [8.1111, 0.0, 0.0], [8.1111, 1.560982, 2.1308], [8.1111, 0.0, 4.2616], [8.1111, 1.560982, 6.3924], [8.1111, 0.0, 8.5232], [8.1111, 1.560982, 10.654], [6.75925, 2.341473, 0.0], [6.75925, 3.902455, 2.1308], [6.75925, 2.341473, 4.2616], [6.75925, 3.902455, 6.3924], [6.75925, 2.341473, 8.5232], [6.75925, 3.902455, 10.654], [5.4074, 4.682946, 0.0], [5.4074, 6.243928, 2.1308], [5.4074, 4.682946, 4.2616], [5.4074, 6.243928, 6.3924], [5.4074, 4.682946, 8.5232], [5.4074, 6.243928, 10.654], [4.05555, 7.024419, 0.0], [4.05555, 8.585401, 2.1308], [4.05555, 7.024419, 4.2616], [4.05555, 8.585401, 6.3924], [4.05555, 7.024419, 8.5232], [4.05555, 8.585401, 10.654]]}, "relaxed_by_dft_angstrom": {"symbols": ["Ru", "Ru", "Ru", "Ru", "Ru", "Ru", "Ru", "Ru", "Ru", "Ru", "Ru", "Ru", "Ru", "Ru", "Ru", "Ru", "Ru", "Ru", "Ru", "Ru", "Ru", "Ru", "Ru", "Ru", "Ru", "Ru", "Ru", "Ru", "Ru", "Ru", "Ru", "Ru", "Ru", "Ru", "Ru", "Ru", "Ru", "Ru", "Ru", "Ru", "Ru", "Ru", "Ru", "Ru", "Ru", "Ru", "Ru", "Ru", "Ru", "Ru", "Ru", "Ru", "Ru", "Ru", "Ru", "Ru", "Ru", "Ru", "Ru", "Ru", "Ru", "Ru", "Ru", "Ru", "Ru", "Ru", "Ru", "Ru", "Ru", "Ru", "Ru", "Ru", "Ru", "Ru", "Ru", "Ru", "Ru", "Ru", "Ru", "Ru", "Ru", "Ru", "Ru", "Ru", "Ru", "Ru", "Ru", "Ru", "Ru", "Ru", "Ru", "Ru", "Ru", "Ru", "Ru", "Ru"], "cell": [[10.8148, 0.0, 0.0], [-5.4074, 9.365892, 0.0], [0.0, 0.0, 12.7848]], "positions": [[-0.0, -0.0, -0.0], [0.0, 1.560982, 2.1308], [-0.0, -0.0, 4.2616], [0.0, 1.560982, 6.3924], [-0.0, -0.0, 8.5232], [0.0, 1.560982, 10.654], [-1.35185, 2.341473, -0.0], [-1.35185, 3.902455, 2.1308], [-1.35185, 2.341473, 4.2616], [-1.35185, 3.902455, 6.3924], [-1.35185, 2.341473, 8.5232], [-1.35185, 3.902455, 10.654], [-2.7037, 4.682946, -0.0], [-2.7037, 6.243928, 2.1308], [-2.7037, 4.682946, 4.2616], [-2.7037, 6.243928, 6.3924], [-2.7037, 4.682946, 8.5232], [-2.7037, 6.243928, 10.654], [-4.05555, 7.024419, -0.0], [-4.05555, 8.585401, 2.1308], [-4.05555, 7.024419, 4.2616], [-4.05555, 8.585401, 6.3924], [-4.05555, 7.024419, 8.5232], [-4.05555, 8.585401, 10.654], [2.7037, -0.0, -0.0], [2.7037, 1.560982, 2.1308], [2.7037, -0.0, 4.2616], [2.7037, 1.560982, 6.3924], [2.7037, -0.0, 8.5232], [2.7037, 1.560982, 10.654], [1.35185, 2.341473, -0.0], [1.35185, 3.902455, 2.1308], [1.35185, 2.341473, 4.2616], [1.35185, 3.902455, 6.3924], [1.35185, 2.341473, 8.5232], [1.35185, 3.902455, 10.654], [-0.0, 4.682946, -0.0], [0.0, 6.243928, 2.1308], [-0.0, 4.682946, 4.2616], [0.0, 6.243928, 6.3924], [-0.0, 4.682946, 8.5232], [0.0, 6.243928, 10.654], [-1.35185, 7.024419, -0.0], [-1.35185, 8.585401, 2.1308], [-1.35185, 7.024419, 4.2616], [-1.35185, 8.585401, 6.3924], [-1.35185, 7.024419, 8.5232], [-1.35185, 8.585401, 10.654], [5.4074, -0.0, -0.0], [5.4074, 1.560982, 2.1308], [5.4074, -0.0, 4.2616], [5.4074, 1.560982, 6.3924], [5.4074, -0.0, 8.5232], [5.4074, 1.560982, 10.654], [4.05555, 2.341473, -0.0], [4.05555, 3.902455, 2.1308], [4.05555, 2.341473, 4.2616], [4.05555, 3.902455, 6.3924], [4.05555, 2.341473, 8.5232], [4.05555, 3.902455, 10.654], [2.7037, 4.682946, -0.0], [2.7037, 6.243928, 2.1308], [2.7037, 4.682946, 4.2616], [2.7037, 6.243928, 6.3924], [2.7037, 4.682946, 8.5232], [2.7037, 6.243928, 10.654], [1.35185, 7.024419, -0.0], [1.35185, 8.585401, 2.1308], [1.35185, 7.024419, 4.2616], [1.35185, 8.585401, 6.3924], [1.35185, 7.024419, 8.5232], [1.35185, 8.585401, 10.654], [8.1111, -0.0, -0.0], [8.1111, 1.560982, 2.1308], [8.1111, -0.0, 4.2616], [8.1111, 1.560982, 6.3924], [8.1111, -0.0, 8.5232], [8.1111, 1.560982, 10.654], [6.75925, 2.341473, -0.0], [6.75925, 3.902455, 2.1308], [6.75925, 2.341473, 4.2616], [6.75925, 3.902455, 6.3924], [6.75925, 2.341473, 8.5232], [6.75925, 3.902455, 10.654], [5.4074, 4.682946, -0.0], [5.4074, 6.243928, 2.1308], [5.4074, 4.682946, 4.2616], [5.4074, 6.243928, 6.3924], [5.4074, 4.682946, 8.5232], [5.4074, 6.243928, 10.654], [4.05555, 7.024419, -0.0], [4.05555, 8.585401, 2.1308], [4.05555, 7.024419, 4.2616], [4.05555, 8.585401, 6.3924], [4.05555, 7.024419, 8.5232], [4.05555, 8.585401, 10.654]]}}, {"cell": "grain with one Hf", "site": "in place of one Ru, 12 neighbours at 2.71–2.76 Å and the next at 3.77", "energy_from_the_grain_eV": 0.0, "k_mesh": [5, 5, 5], "energy_eV": -575350.4657561945, "stress_GPa": [[-1.6652, -0.0, -0.0], [-0.0, -1.6652, -0.0], [-0.0, -0.0, -2.0652]], "total_site_moment_bohr_magnetons": 0.0, "start_made_by": "relaxation in the learned potential PET-OMat", "start_angstrom": {"symbols": ["Hf", "Ru", "Ru", "Ru", "Ru", "Ru", "Ru", "Ru", "Ru", "Ru", "Ru", "Ru", "Ru", "Ru", "Ru", "Ru", "Ru", "Ru", "Ru", "Ru", "Ru", "Ru", "Ru", "Ru", "Ru", "Ru", "Ru", "Ru", "Ru", "Ru", "Ru", "Ru", "Ru", "Ru", "Ru", "Ru", "Ru", "Ru", "Ru", "Ru", "Ru", "Ru", "Ru", "Ru", "Ru", "Ru", "Ru", "Ru", "Ru", "Ru", "Ru", "Ru", "Ru", "Ru", "Ru", "Ru", "Ru", "Ru", "Ru", "Ru", "Ru", "Ru", "Ru", "Ru", "Ru", "Ru", "Ru", "Ru", "Ru", "Ru", "Ru", "Ru", "Ru", "Ru", "Ru", "Ru", "Ru", "Ru", "Ru", "Ru", "Ru", "Ru", "Ru", "Ru", "Ru", "Ru", "Ru", "Ru", "Ru", "Ru", "Ru", "Ru", "Ru", "Ru", "Ru", "Ru"], "cell": [[10.8148, 0.0, 0.0], [-5.4074, 9.365892, 0.0], [0.0, 0.0, 12.7848]], "positions": [[0.000944, 0.003896, 0.004883], [0.000944, 1.600334, 2.188263], [0.000944, 0.003896, 4.256232], [0.000944, 1.560725, 6.397283], [0.000944, 0.003896, 8.538335], [0.000944, 1.600334, 10.606304], [-1.387109, 2.388227, 0.004883], [-1.351935, 3.909188, 2.146869], [-1.361502, 2.34933, 4.283232], [-1.351183, 3.911153, 6.397283], [-1.361502, 2.34933, 8.511334], [-1.351935, 3.909188, 10.647697], [-2.696228, 4.690611, 0.004883], [-2.700814, 6.245515, 2.146869], [-2.703885, 4.68619, 4.269107], [-2.698736, 6.245183, 6.397283], [-2.703885, 4.68619, 8.52546], [-2.700814, 6.245515, 10.647697], [-4.035592, 6.975534, 0.004883], [-4.023901, 8.57157, 2.188263], [-4.056474, 7.017159, 4.283232], [-4.058203, 8.591374, 6.397283], [-4.056474, 7.017159, 8.511334], [-4.023901, 8.57157, 10.606304], [2.759861, 0.01382, 0.004883], [2.698704, 1.561449, 2.135499], [2.713371, 0.011092, 4.283232], [2.706384, 1.565883, 6.397283], [2.713371, 0.011092, 8.511334], [2.698704, 1.561449, 10.659067], [1.388997, 2.388227, 0.004883], [1.353823, 3.909188, 2.146869], [1.36339, 2.34933, 4.283232], [1.353071, 3.911153, 6.397283], [1.36339, 2.34933, 8.511334], [1.353823, 3.909188, 10.647697], [0.000944, 4.679869, 0.004883], [0.000944, 6.247824, 2.134495], [0.000944, 4.68947, 4.268582], [0.000944, 6.247824, 6.397283], [0.000944, 4.68947, 8.525985], [0.000944, 6.247824, 10.660071], [-1.356945, 7.031802, 0.004883], [-1.347935, 8.58877, 2.146869], [-1.34863, 7.027002, 4.268582], [-1.346609, 8.587137, 6.397283], [-1.34863, 7.027002, 8.525985], [-1.347935, 8.58877, 10.647697], [5.408344, -0.003642, 0.004883], [5.408344, 1.564521, 2.136762], [5.408344, 0.005201, 4.269107], [5.408344, 1.567382, 6.397283], [5.408344, 0.005201, 8.52546], [5.408344, 1.564521, 10.657804], [4.055183, 2.344612, 0.004883], [4.056184, 3.90653, 2.136762], [4.055722, 2.344924, 4.264991], [4.058662, 3.9051, 6.397283], [4.055722, 2.344924, 8.529575], [4.056184, 3.90653, 10.657804], [2.698116, 4.690611, 0.004883], [2.702702, 6.245515, 2.146869], [2.705773, 4.68619, 4.269107], [2.700624, 6.245183, 6.397283], [2.705773, 4.68619, 8.52546], [2.702702, 6.245515, 10.647697], [1.358833, 7.031802, 0.004883], [1.349823, 8.58877, 2.146869], [1.350518, 7.027002, 4.268582], [1.348497, 8.587137, 6.397283], [1.350518, 7.027002, 8.525985], [1.349823, 8.58877, 10.647697], [8.056827, 0.01382, 0.004883], [8.117984, 1.561449, 2.135499], [8.103317, 0.011092, 4.283232], [8.110304, 1.565883, 6.397283], [8.103317, 0.011092, 8.511334], [8.117984, 1.561449, 10.659067], [6.761505, 2.344612, 0.004883], [6.760504, 3.90653, 2.136762], [6.760966, 2.344924, 4.264991], [6.758026, 3.9051, 6.397283], [6.760966, 2.344924, 8.529575], [6.760504, 3.90653, 10.657804], [5.408344, 4.688357, 0.004883], [5.408344, 6.254683, 2.135499], [5.408344, 4.687734, 4.264991], [5.408344, 6.245815, 6.397283], [5.408344, 4.687734, 8.529575], [5.408344, 6.254683, 10.659067], [4.03748, 6.975534, 0.004883], [4.025789, 8.57157, 2.188263], [4.058362, 7.017159, 4.283232], [4.060091, 8.591374, 6.397283], [4.058362, 7.017159, 8.511334], [4.025789, 8.57157, 10.606304]]}, "relaxed_by_dft_angstrom": {"symbols": ["Hf", "Ru", "Ru", "Ru", "Ru", "Ru", "Ru", "Ru", "Ru", "Ru", "Ru", "Ru", "Ru", "Ru", "Ru", "Ru", "Ru", "Ru", "Ru", "Ru", "Ru", "Ru", "Ru", "Ru", "Ru", "Ru", "Ru", "Ru", "Ru", "Ru", "Ru", "Ru", "Ru", "Ru", "Ru", "Ru", "Ru", "Ru", "Ru", "Ru", "Ru", "Ru", "Ru", "Ru", "Ru", "Ru", "Ru", "Ru", "Ru", "Ru", "Ru", "Ru", "Ru", "Ru", "Ru", "Ru", "Ru", "Ru", "Ru", "Ru", "Ru", "Ru", "Ru", "Ru", "Ru", "Ru", "Ru", "Ru", "Ru", "Ru", "Ru", "Ru", "Ru", "Ru", "Ru", "Ru", "Ru", "Ru", "Ru", "Ru", "Ru", "Ru", "Ru", "Ru", "Ru", "Ru", "Ru", "Ru", "Ru", "Ru", "Ru", "Ru", "Ru", "Ru", "Ru", "Ru"], "cell": [[10.8148, 0.0, 0.0], [-5.4074, 9.365892, 0.0], [0.0, 0.0, 12.7848]], "positions": [[0.000944, 0.003896, 0.004883], [0.000944, 1.601129, 2.188826], [0.000944, 0.003896, 4.261371], [0.000944, 1.565505, 6.397283], [0.000944, 0.003896, 8.533195], [0.000944, 1.601129, 10.60574], [-1.385248, 2.38862, 0.004883], [-1.35212, 3.906886, 2.147172], [-1.364744, 2.348897, 4.282364], [-1.351493, 3.91212, 6.397283], [-1.364744, 2.348897, 8.512203], [-1.35212, 3.906886, 10.647394], [-2.695573, 4.69099, 0.004883], [-2.7029, 6.246506, 2.147172], [-2.70476, 4.685685, 4.270496], [-2.698054, 6.244432, 6.397283], [-2.70476, 4.685685, 8.524071], [-2.7029, 6.246506, 10.647394], [-4.034321, 6.976948, 0.004883], [-4.023212, 8.571172, 2.188826], [-4.05847, 7.014568, 4.282364], [-4.054063, 8.588984, 6.397283], [-4.05847, 7.014568, 8.512203], [-4.023212, 8.571172, 10.60574], [2.759272, 0.012012, 0.004883], [2.697024, 1.560479, 2.135152], [2.714618, 0.014117, 4.282364], [2.705811, 1.565552, 6.397283], [2.714618, 0.014117, 8.512203], [2.697024, 1.560479, 10.659414], [1.387136, 2.38862, 0.004883], [1.354008, 3.906886, 2.147172], [1.366632, 2.348897, 4.282364], [1.353381, 3.91212, 6.397283], [1.366632, 2.348897, 8.512203], [1.354008, 3.906886, 10.647394], [0.000944, 4.678648, 0.004883], [0.000944, 6.247824, 2.136109], [0.000944, 4.68916, 4.267426], [0.000944, 6.247824, 6.397283], [0.000944, 4.68916, 8.52714], [0.000944, 6.247824, 10.658457], [-1.358002, 7.032412, 0.004883], [-1.349837, 8.590081, 2.147172], [-1.348899, 7.027156, 4.267426], [-1.345617, 8.586922, 6.397283], [-1.348899, 7.027156, 8.52714], [-1.349837, 8.590081, 10.647394], [5.408344, -0.004398, 0.004883], [5.408344, 1.564558, 2.136071], [5.408344, 0.006211, 4.270496], [5.408344, 1.566853, 6.397283], [5.408344, 0.006211, 8.524071], [5.408344, 1.564558, 10.658495], [4.05038, 2.34184, 0.004883], [4.056217, 3.906511, 2.136071], [4.055658, 2.344886, 4.264055], [4.058204, 3.905364, 6.397283], [4.055658, 2.344886, 8.530511], [4.056217, 3.906511, 10.658495], [2.697461, 4.69099, 0.004883], [2.704788, 6.246506, 2.147172], [2.706648, 4.685685, 4.270496], [2.699942, 6.244432, 6.397283], [2.706648, 4.685685, 8.524071], [2.704788, 6.246506, 10.647394], [1.35989, 7.032412, 0.004883], [1.351725, 8.590081, 2.147172], [1.350787, 7.027156, 4.267426], [1.347505, 8.586922, 6.397283], [1.350787, 7.027156, 8.52714], [1.351725, 8.590081, 10.647394], [8.057416, 0.012012, 0.004883], [8.119664, 1.560479, 2.135152], [8.10207, 0.014117, 4.282364], [8.110877, 1.565552, 6.397283], [8.10207, 0.014117, 8.512203], [8.119664, 1.560479, 10.659414], [6.766308, 2.34184, 0.004883], [6.760471, 3.906511, 2.136071], [6.76103, 2.344886, 4.264055], [6.758484, 3.905364, 6.397283], [6.76103, 2.344886, 8.530511], [6.760471, 3.906511, 10.658495], [5.408344, 4.693902, 0.004883], [5.408344, 6.256623, 2.135152], [5.408344, 4.687808, 4.264055], [5.408344, 6.246476, 6.397283], [5.408344, 4.687808, 8.530511], [5.408344, 6.256623, 10.659414], [4.036209, 6.976948, 0.004883], [4.0251, 8.571172, 2.188826], [4.060358, 7.014568, 4.282364], [4.055951, 8.588984, 6.397283], [4.060358, 7.014568, 8.512203], [4.0251, 8.571172, 10.60574]]}}, {"cell": "close-packed stack, pure, with no fault", "k_mesh": [17, 17, 6], "energy_eV": -141376.86864928063, "stress_GPa": [[-0.0061, -0.0, -0.0], [-0.0, -0.0061, 0.0], [-0.0, 0.0, -0.0593]], "total_site_moment_bohr_magnetons": 0.0, "start_made_by": "the ideal lattice", "start_angstrom": {"symbols": ["Ru", "Ru", "Ru", "Ru", "Ru", "Ru", "Ru", "Ru", "Ru", "Ru", "Ru", "Ru", "Ru", "Ru", "Ru", "Ru", "Ru", "Ru", "Ru", "Ru", "Ru", "Ru", "Ru", "Ru"], "cell": [[5.408, 0.0, 0.0], [2.704, 4.683465, 0.0], [0.0, 0.0, 12.786]], "positions": [[0.0, 0.0, 0.0], [6.76, 3.902888, 2.131], [1.352, 2.341733, 0.0], [5.408, 1.561155, 2.131], [2.704, 0.0, 0.0], [4.056, 3.902888, 2.131], [4.056, 2.341733, 0.0], [2.704, 1.561155, 2.131], [0.0, 0.0, 4.262], [6.76, 3.902888, 6.393], [1.352, 2.341733, 4.262], [5.408, 1.561155, 6.393], [2.704, 0.0, 4.262], [4.056, 3.902888, 6.393], [4.056, 2.341733, 4.262], [2.704, 1.561155, 6.393], [0.0, 0.0, 8.524], [6.76, 3.902888, 10.655], [1.352, 2.341733, 8.524], [5.408, 1.561155, 10.655], [2.704, 0.0, 8.524], [4.056, 3.902888, 10.655], [4.056, 2.341733, 8.524], [2.704, 1.561155, 10.655]]}, "relaxed_by_dft_angstrom": {"symbols": ["Ru", "Ru", "Ru", "Ru", "Ru", "Ru", "Ru", "Ru", "Ru", "Ru", "Ru", "Ru", "Ru", "Ru", "Ru", "Ru", "Ru", "Ru", "Ru", "Ru", "Ru", "Ru", "Ru", "Ru"], "cell": [[5.408, 0.0, 0.0], [2.704, 4.683465, 0.0], [0.0, 0.0, 12.786]], "positions": [[-0.0, 0.0, -0.0], [6.76, 3.902888, 2.131], [1.352, 2.341733, -0.0], [5.408, 1.561155, 2.131], [2.704, 0.0, -0.0], [4.056, 3.902888, 2.131], [4.056, 2.341733, -0.0], [2.704, 1.561155, 2.131], [-0.0, 0.0, 4.262], [6.76, 3.902888, 6.393], [1.352, 2.341733, 4.262], [5.408, 1.561155, 6.393], [2.704, 0.0, 4.262], [4.056, 3.902888, 6.393], [4.056, 2.341733, 4.262], [2.704, 1.561155, 6.393], [-0.0, 0.0, 8.524], [6.76, 3.902888, 10.655], [1.352, 2.341733, 8.524], [5.408, 1.561155, 10.655], [2.704, 0.0, 8.524], [4.056, 3.902888, 10.655], [4.056, 2.341733, 8.524], [2.704, 1.561155, 10.655]]}}, {"cell": "close-packed stack, pure, with a fault", "k_mesh": [17, 17, 6], "energy_eV": -141375.7587891387, "stress_GPa": [[0.8181, -0.0008, 0.0001], [-0.0008, 0.8171, -0.0001], [0.0001, -0.0001, -4.6224]], "total_site_moment_bohr_magnetons": 0.0, "start_made_by": "the ideal lattice", "start_angstrom": {"symbols": ["Ru", "Ru", "Ru", "Ru", "Ru", "Ru", "Ru", "Ru", "Ru", "Ru", "Ru", "Ru", "Ru", "Ru", "Ru", "Ru", "Ru", "Ru", "Ru", "Ru", "Ru", "Ru", "Ru", "Ru"], "cell": [[5.408, 0.0, 0.0], [2.704, 4.683465, 0.0], [-1.352, 0.780578, 12.786]], "positions": [[0.0, 0.0, 0.0], [6.76, 3.902888, 2.131], [1.352, 2.341733, 0.0], [5.408, 1.561155, 2.131], [2.704, 0.0, 0.0], [4.056, 3.902888, 2.131], [4.056, 2.341733, 0.0], [2.704, 1.561155, 2.131], [2.704, 4.683465, 4.262], [1.352, 3.902888, 6.393], [1.352, 2.341733, 4.262], [0.0, 1.561155, 6.393], [5.408, 4.683465, 4.262], [4.056, 3.902888, 6.393], [4.056, 2.341733, 4.262], [2.704, 1.561155, 6.393], [2.704, 4.683465, 8.524], [1.352, 3.902888, 10.655], [1.352, 2.341733, 8.524], [0.0, 1.561155, 10.655], [5.408, 4.683465, 8.524], [4.056, 3.902888, 10.655], [4.056, 2.341733, 8.524], [2.704, 1.561155, 10.655]]}, "relaxed_by_dft_angstrom": {"symbols": ["Ru", "Ru", "Ru", "Ru", "Ru", "Ru", "Ru", "Ru", "Ru", "Ru", "Ru", "Ru", "Ru", "Ru", "Ru", "Ru", "Ru", "Ru", "Ru", "Ru", "Ru", "Ru", "Ru", "Ru"], "cell": [[5.408, 0.0, 0.0], [2.704, 4.683465, 0.0], [-1.352, 0.780578, 12.786]], "positions": [[3.4e-05, -2e-05, 0.042559], [6.760016, 3.902878, 2.158645], [1.352034, 2.341713, 0.042559], [5.408016, 1.561146, 2.158645], [2.704034, -2e-05, 0.042559], [4.056016, 3.902878, 2.158645], [4.056034, 2.341713, 0.042559], [2.704016, 1.561146, 2.158645], [2.704011, 4.683459, 4.260442], [1.351989, 3.902894, 6.394558], [1.352011, 2.341726, 4.260442], [-1.1e-05, 1.561162, 6.394558], [5.408011, 4.683459, 4.260442], [4.055989, 3.902894, 6.394558], [4.056011, 2.341726, 4.260442], [2.703989, 1.561162, 6.394558], [2.703984, 4.683475, 8.496355], [1.351966, 3.902908, 10.612441], [1.351984, 2.341742, 8.496355], [-3.4e-05, 1.561175, 10.612441], [5.407984, 4.683475, 8.496355], [4.055966, 3.902908, 10.612441], [4.055984, 2.341742, 8.496355], [2.703966, 1.561175, 10.612441]]}}, {"cell": "close-packed stack, one Hf, with no fault", "k_mesh": [17, 17, 6], "energy_eV": -151220.08748604154, "stress_GPa": [[0.6703, 0.0, -0.0], [0.0, 0.6703, -0.0], [-0.0, -0.0, -1.5755]], "total_site_moment_bohr_magnetons": 0.0, "start_made_by": "the ideal lattice", "start_angstrom": {"symbols": ["Hf", "Ru", "Ru", "Ru", "Ru", "Ru", "Ru", "Ru", "Ru", "Ru", "Ru", "Ru", "Ru", "Ru", "Ru", "Ru", "Ru", "Ru", "Ru", "Ru", "Ru", "Ru", "Ru", "Ru"], "cell": [[5.442, 0.0, 0.0], [2.721, 4.71291, 0.0], [0.0, 0.0, 12.867]], "positions": [[0.0, 0.0, 0.0], [6.8025, 3.927425, 2.1445], [1.3605, 2.356455, 0.0], [5.442, 1.57097, 2.1445], [2.721, 0.0, 0.0], [4.0815, 3.927425, 2.1445], [4.0815, 2.356455, 0.0], [2.721, 1.57097, 2.1445], [0.0, 0.0, 4.289], [6.8025, 3.927425, 6.4335], [1.3605, 2.356455, 4.289], [5.442, 1.57097, 6.4335], [2.721, 0.0, 4.289], [4.0815, 3.927425, 6.4335], [4.0815, 2.356455, 4.289], [2.721, 1.57097, 6.4335], [0.0, 0.0, 8.578], [6.8025, 3.927425, 10.7225], [1.3605, 2.356455, 8.578], [5.442, 1.57097, 10.7225], [2.721, 0.0, 8.578], [4.0815, 3.927425, 10.7225], [4.0815, 2.356455, 8.578], [2.721, 1.57097, 10.7225]]}, "relaxed_by_dft_angstrom": {"symbols": ["Hf", "Ru", "Ru", "Ru", "Ru", "Ru", "Ru", "Ru", "Ru", "Ru", "Ru", "Ru", "Ru", "Ru", "Ru", "Ru", "Ru", "Ru", "Ru", "Ru", "Ru", "Ru", "Ru", "Ru"], "cell": [[5.442, 0.0, 0.0], [2.721, 4.71291, 0.0], [0.0, 0.0, 12.867]], "positions": [[-0.0, -0.0, -0.0], [6.777093, 3.912756, 2.225409], [1.371709, 2.349984, -0.0], [5.442, 1.600307, 2.225409], [2.721, 0.012943, -0.0], [4.106907, 3.912756, 2.225409], [4.070291, 2.349984, -0.0], [2.721, 1.57097, 2.127503], [-0.0, -0.0, 4.299514], [6.805629, 3.929231, 6.4335], [1.380339, 2.345001, 4.322572], [5.442, 1.567357, 6.4335], [2.721, 0.022909, 4.322572], [4.078371, 3.929231, 6.4335], [4.061661, 2.345001, 4.322572], [2.721, 1.57097, 6.4335], [-0.0, -0.0, 8.567486], [6.777093, 3.912756, 10.641591], [1.380339, 2.345001, 8.544428], [5.442, 1.600307, 10.641591], [2.721, 0.022909, 8.544428], [4.106907, 3.912756, 10.641591], [4.061661, 2.345001, 8.544428], [2.721, 1.57097, 10.739497]]}}, {"cell": "close-packed stack, one Hf in layer 1 from a fault", "k_mesh": [17, 17, 6], "energy_eV": -151219.4445370295, "stress_GPa": [[1.0285, -0.0107, -0.0034], [-0.0107, 1.0162, 0.002], [-0.0034, 0.002, -4.8839]], "total_site_moment_bohr_magnetons": 0.0, "start_made_by": "the ideal lattice", "start_angstrom": {"symbols": ["Hf", "Ru", "Ru", "Ru", "Ru", "Ru", "Ru", "Ru", "Ru", "Ru", "Ru", "Ru", "Ru", "Ru", "Ru", "Ru", "Ru", "Ru", "Ru", "Ru", "Ru", "Ru", "Ru", "Ru"], "cell": [[5.442, 0.0, 0.0], [2.721, 4.71291, 0.0], [-1.3605, 0.785485, 12.867]], "positions": [[0.0, 0.0, 0.0], [6.8025, 3.927425, 2.1445], [1.3605, 2.356455, 0.0], [5.442, 1.57097, 2.1445], [2.721, 0.0, 0.0], [4.0815, 3.927425, 2.1445], [4.0815, 2.356455, 0.0], [2.721, 1.57097, 2.1445], [2.721, 4.71291, 4.289], [1.3605, 3.927425, 6.4335], [1.3605, 2.356455, 4.289], [0.0, 1.57097, 6.4335], [5.442, 4.71291, 4.289], [4.0815, 3.927425, 6.4335], [4.0815, 2.356455, 4.289], [2.721, 1.57097, 6.4335], [2.721, 4.71291, 8.578], [1.3605, 3.927425, 10.7225], [1.3605, 2.356455, 8.578], [-0.0, 1.57097, 10.7225], [5.442, 4.71291, 8.578], [4.0815, 3.927425, 10.7225], [4.0815, 2.356455, 8.578], [2.721, 1.57097, 10.7225]]}, "relaxed_by_dft_angstrom": {"symbols": ["Hf", "Ru", "Ru", "Ru", "Ru", "Ru", "Ru", "Ru", "Ru", "Ru", "Ru", "Ru", "Ru", "Ru", "Ru", "Ru", "Ru", "Ru", "Ru", "Ru", "Ru", "Ru", "Ru", "Ru"], "cell": [[5.442, 0.0, 0.0], [2.721, 4.71291, 0.0], [-1.3605, 0.785485, 12.867]], "positions": [[-0.00083, 0.000479, -0.007938], [6.789047, 3.918324, 2.245899], [1.34932, 2.36291, 0.042472], [5.443156, 1.587171, 2.245899], [2.719907, -0.013739, 0.042763], [4.0966, 3.918707, 2.243427], [4.092852, 2.364271, 0.042763], [2.721604, 1.570621, 2.144143], [2.722251, 4.712188, 4.296291], [1.362239, 3.936598, 6.44008], [1.374207, 2.348541, 4.330949], [-0.007075, 1.564877, 6.44008], [5.441092, 4.728204, 4.32104], [4.080862, 3.927794, 6.446702], [4.067801, 2.349594, 4.32104], [2.728736, 1.566504, 6.419755], [2.727417, 4.709205, 8.526135], [1.356372, 3.861809, 10.608916], [1.361032, 2.356148, 8.506322], [0.054762, 1.607353, 10.608916], [5.434981, 4.711132, 8.538913], [4.08716, 3.924157, 10.722578], [4.079531, 2.363422, 8.538913], [2.662975, 1.604471, 10.60394]]}}, {"cell": "close-packed stack, one Hf in layer 2 from a fault", "k_mesh": [17, 17, 6], "energy_eV": -151219.0962313618, "stress_GPa": [[1.0164, -0.0563, -0.0544], [-0.0563, 0.9514, 0.0314], [-0.0544, 0.0314, -5.228]], "total_site_moment_bohr_magnetons": 0.0, "start_made_by": "the ideal lattice", "start_angstrom": {"symbols": ["Ru", "Hf", "Ru", "Ru", "Ru", "Ru", "Ru", "Ru", "Ru", "Ru", "Ru", "Ru", "Ru", "Ru", "Ru", "Ru", "Ru", "Ru", "Ru", "Ru", "Ru", "Ru", "Ru", "Ru"], "cell": [[5.442, 0.0, 0.0], [2.721, 4.71291, 0.0], [-1.3605, 0.785485, 12.867]], "positions": [[0.0, 0.0, 0.0], [6.8025, 3.927425, 2.1445], [1.3605, 2.356455, 0.0], [5.442, 1.57097, 2.1445], [2.721, 0.0, 0.0], [4.0815, 3.927425, 2.1445], [4.0815, 2.356455, 0.0], [2.721, 1.57097, 2.1445], [2.721, 4.71291, 4.289], [1.3605, 3.927425, 6.4335], [1.3605, 2.356455, 4.289], [0.0, 1.57097, 6.4335], [5.442, 4.71291, 4.289], [4.0815, 3.927425, 6.4335], [4.0815, 2.356455, 4.289], [2.721, 1.57097, 6.4335], [2.721, 4.71291, 8.578], [1.3605, 3.927425, 10.7225], [1.3605, 2.356455, 8.578], [-0.0, 1.57097, 10.7225], [5.442, 4.71291, 8.578], [4.0815, 3.927425, 10.7225], [4.0815, 2.356455, 8.578], [2.721, 1.57097, 10.7225]]}, "relaxed_by_dft_angstrom": {"symbols": ["Ru", "Hf", "Ru", "Ru", "Ru", "Ru", "Ru", "Ru", "Ru", "Ru", "Ru", "Ru", "Ru", "Ru", "Ru", "Ru", "Ru", "Ru", "Ru", "Ru", "Ru", "Ru", "Ru", "Ru"], "cell": [[5.442, 0.0, 0.0], [2.721, 4.71291, 0.0], [-1.3605, 0.785485, 12.867]], "positions": [[0.056134, 0.043609, -0.049736], [6.804583, 3.926222, 2.138883], [1.3508, 2.286037, -0.049736], [5.431348, 1.57712, 2.173939], [2.655965, 0.037548, -0.04963], [4.083046, 3.911407, 2.176401], [4.089705, 2.351718, 0.077992], [2.735645, 1.577641, 2.176401], [2.744221, 4.726128, 4.36353], [1.362222, 3.926431, 6.428746], [1.360663, 2.329736, 4.36353], [-0.016161, 1.580301, 6.47436], [5.419566, 4.725862, 4.366337], [4.082368, 3.907402, 6.468937], [4.08313, 2.355514, 4.283699], [2.738774, 1.580229, 6.468937], [2.717425, 4.706397, 8.54587], [1.334794, 3.942266, 10.648123], [1.364353, 2.362808, 8.54587], [0.009561, 1.56545, 10.669614], [5.442436, 4.712659, 8.556637], [4.105398, 3.950146, 10.675589], [4.076752, 2.359196, 8.540118], [2.713272, 1.538914, 10.675589]]}}, {"cell": "close-packed stack, one Hf in layer 3 from a fault", "k_mesh": [17, 17, 6], "energy_eV": -151218.92930204934, "stress_GPa": [[1.5524, -0.0076, 0.0265], [-0.0076, 1.5436, -0.0153], [0.0265, -0.0153, -6.0478]], "total_site_moment_bohr_magnetons": 0.0, "start_made_by": "the ideal lattice", "start_angstrom": {"symbols": ["Ru", "Ru", "Ru", "Ru", "Ru", "Ru", "Ru", "Ru", "Hf", "Ru", "Ru", "Ru", "Ru", "Ru", "Ru", "Ru", "Ru", "Ru", "Ru", "Ru", "Ru", "Ru", "Ru", "Ru"], "cell": [[5.442, 0.0, 0.0], [2.721, 4.71291, 0.0], [-1.3605, 0.785485, 12.867]], "positions": [[0.0, 0.0, 0.0], [6.8025, 3.927425, 2.1445], [1.3605, 2.356455, 0.0], [5.442, 1.57097, 2.1445], [2.721, 0.0, 0.0], [4.0815, 3.927425, 2.1445], [4.0815, 2.356455, 0.0], [2.721, 1.57097, 2.1445], [2.721, 4.71291, 4.289], [1.3605, 3.927425, 6.4335], [1.3605, 2.356455, 4.289], [0.0, 1.57097, 6.4335], [5.442, 4.71291, 4.289], [4.0815, 3.927425, 6.4335], [4.0815, 2.356455, 4.289], [2.721, 1.57097, 6.4335], [2.721, 4.71291, 8.578], [1.3605, 3.927425, 10.7225], [1.3605, 2.356455, 8.578], [-0.0, 1.57097, 10.7225], [5.442, 4.71291, 8.578], [4.0815, 3.927425, 10.7225], [4.0815, 2.356455, 8.578], [2.721, 1.57097, 10.7225]]}, "relaxed_by_dft_angstrom": {"symbols": ["Ru", "Ru", "Ru", "Ru", "Ru", "Ru", "Ru", "Ru", "Hf", "Ru", "Ru", "Ru", "Ru", "Ru", "Ru", "Ru", "Ru", "Ru", "Ru", "Ru", "Ru", "Ru", "Ru", "Ru"], "cell": [[5.442, 0.0, 0.0], [2.721, 4.71291, 0.0], [-1.3605, 0.785485, 12.867]], "positions": [[0.011667, -0.006736, 0.058324], [6.779228, 3.915535, 2.0984], [1.361677, 2.355776, 0.000957], [5.440661, 1.597069, 2.0984], [2.708168, -0.003308, 0.004331], [4.106896, 3.912763, 2.098551], [4.077949, 2.369222, 0.004331], [2.722067, 1.570354, 2.187971], [2.720783, 4.713035, 4.286057], [1.338004, 3.915189, 6.513727], [1.370277, 2.35081, 4.285116], [-0.000651, 1.59657, 6.513727], [5.441676, 4.724845, 4.2871], [4.103985, 3.914443, 6.51254], [4.071002, 2.350769, 4.2871], [2.722155, 1.570303, 6.4239], [2.721341, 4.712713, 8.559874], [1.345161, 3.901285, 10.678258], [1.377446, 2.346671, 8.58082], [0.014968, 1.597324, 10.678258], [5.44201, 4.73303, 8.577962], [4.099349, 3.91712, 10.690265], [4.06408, 2.346387, 8.577962], [2.706101, 1.579572, 10.66607]]}}], "run_times": ["r²SCAN lattice constants in the DFT code (2 atoms): 54 s on 16 vCPUs (Intel Xeon).", "r²SCAN equation of state in the DFT code (2 atoms): 19 s on 16 vCPUs (AMD EPYC).", "vibrations with the learned potential PET-OMat (96 atoms): 56 s on 16 vCPUs (AMD EPYC).", "search for sites, and vibrations, with the learned potential PET-OMat (96 atoms): 93 s on 16 vCPUs (AMD EPYC).", "r²SCAN relaxation, 4 runs (24 to 96 atoms): 39 to 594 s each on 16 vCPUs (Intel Xeon).", "r²SCAN relaxation, 4 runs (24 atoms): 171 to 1,088 s each on 60 vCPUs (AMD EPYC).", "search for states of lower symmetry with the learned potential PET-OMat (24 atoms): 21 s on 16 vCPUs (Intel Xeon)."]}